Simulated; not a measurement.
{"material": "amorphous Zr₀.₉Si₀.₁O₂ on GaN", "family": "amorphous insulators on GaN and silicon carbide", "design": {"channel": "GaN", "host": "Zr", "guest": "Si", "share": 0.1, "nitrogen": 0}, "what": "band alignment of amorphous Zr₀.₉Si₀.₁O₂ on GaN(0001)", "method": "The line-up is the mean of 10 stacks in r²SCAN, and the insulator's edges are the median of 6 vibrating cells in dielectric-dependent PBE0. All were quenched with the learned potential PET-MAD. The channel's edges are HSE06's, with spin–orbit coupling. The code is our DFT code, but for the channel's lattice and spin–orbit shift and the permittivity, which are VASP's. The interfaces are abrupt, with no interlayer. A stack has a gap if r²SCAN gives it over 0.3 eV at its one k-point. The others are averaged in, and the barriers are unsound if they are the majority. The optical permittivity is from r²SCAN in VASP.", "check_against_measurements": {"summary": "Barriers for holes were compared with 18 photoemission values from three groups, mostly of simple oxides on GaN. A change of insulator within one group's values was 0.63 eV off, against 1.03 eV for predicting no change, but among the metal oxides alone it was hardly better than predicting no change. Barriers for electrons failed the same check (1.6 eV off, no better than no change), and oxynitrides, the interface's own dipole and the other properties are unchecked.", "properties": {"barrier for holes": {"bar": "missed, with an error in a change of 0.63 eV, where 0.5 was allowed and predicting no change gives 1.03", "least_change_taken_as_resolved": "0.65 eV"}}, "failed": {"barrier for electrons": "an error in a change of 1.63 eV, against a bar of 0.50 and 1.60 for predicting no change"}}, "known_limit": "Against 12 measured cases on GaN and SiC, ten of this method's conduction edges were within about 0.8 eV, as often high as low. MgO's was about 3 eV too low, and that of an oxide of Al and Ti 1.5 eV too high. So a change in the barrier for electrons between insulators was no better than predicting none.", "caveats": ["By our own rule, a cell is partly crystallised if its cations' strongest Bragg peak is over half a perfect crystal's. Glassy ones have 0.15 to 0.4 of it, and some lie between.", "The hybrid's gaps of these glasses can miss those of real films by about 2 eV either way. Silica's is 9.9 eV against a measured 8.9 (Afanas'ev and Stesmans, 2000), and MgO's barriers on GaN are 2.3 eV for holes and 0.1 for electrons, against a measured 1.2 and 2.8 (Supardan and colleagues, 2019)."], "against_photoemission": "This very pair wasn't compared. In the check's ZrO₂ on GaN, the insulator's conduction edge over the channel's valence edge is 0.32 eV below one group's measured value, and the barrier for holes is 0.75 eV above one group's measured value. This design may miss by another amount.", "percent_of_stacks_with_a_gap": 100.0, "channel_gap_ev": 3.154, "values": {"electron_barrier_ev": 1.383, "hole_barrier_ev": 1.161, "insulator_gap_ev": 5.698, "density_g_cm3": 4.915, "optical_permittivity": 4.237}, "standard_errors_of_sampling": {"electron_barrier_ev": 0.064, "hole_barrier_ev": 0.07, "insulator_gap_ev": 0.062, "density_g_cm3": 0.052, "optical_permittivity": 0.05}, "partly_crystallised_but_counted_with_the_rest": {"stacks": "0 of 10", "cells_of_the_glass": "0 of 6"}, "definitions": "The barrier for holes is the channel's valence edge less the insulator's, and that for electrons is the insulator's conduction edge less the channel's. By our own rule, the glass's valence edge passes over one filled level for every 20 anions, which in oxides usually puts it 0.2 to 0.7 eV under the highest, and with nitrogen can put it further. Its conduction edge passes over up to as many empty levels that are spread over fewer than ten atoms.", "run_times": ["r²SCAN and HSE06 on the channel's crystal in our DFT code (4 atoms): 11 s on 16 vCPUs (Intel Xeon).", "melt, quench and vibrations of the glass with PET-MAD, 6 runs (99 atoms): 1,009 to 1,249 s each on 4 vCPUs (Intel Xeon).", "r²SCAN relaxation of the glass in our DFT code, 6 runs (99 atoms): 98 to 351 s each on 16 vCPUs (AMD EPYC, Intel Xeon).", "levels of the glass in our DFT code, once with HSE06 and twice with dielectric-dependent PBE0, 6 runs (99 atoms): 183 to 368 s each on 16 vCPUs (AMD EPYC).", "melt and quench of the insulator on the channel with PET-MAD, 10 runs (285 atoms): 648 to 1,609 s each on 16 vCPUs (AMD EPYC, Intel Xeon).", "r²SCAN relaxation of the stack in our DFT code, 10 runs (375 atoms): 331 to 1,126 s each on 16 vCPUs (AMD EPYC, Intel Xeon)."]}